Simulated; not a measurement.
{"formula": "EuMg2Al2N4", "space_group": "Cm", "property": "electric field gradients and quadrupole couplings", "method": {"name": "r²SCAN", "program": "dft", "known_error": "In our tests on 74 crystals, none a known magnet or with a U, 83 quadrupole couplings lay typically 10% from the measured ones, but small ones can be far off, and in four salts with nearly degenerate d orbitals Fe's Mössbauer splittings were mostly 1.6 to 3 times too large."}, "notes": ["The gradients are for atoms at rest. Vzz is the tensor's principal value of largest size. A coupling is the size of eQVzz/h, for the isotope's tabulated quadrupole moment Q (Stone, IAEA, INDC(NDS)-0833, 2021). A site's number counts its element's sites in the structure's order.", "Spin–orbit coupling is left out, which can move the gradients at and beside Eu. In our tests it moved some heavy elements' by next to nothing, and Bi's in Bi₂Se₃ by over half.", "We haven't compared a gradient at Eu with measurement, so the known error doesn't cover it.", "The gradients are those of the magnetic state, whose order, uneven filling of the orbitals or slight distortion can give a site a gradient or an asymmetry that the structure's symmetry forbids. Where it makes a site's atoms differ, the largest is given. An NQR line leaves out the hyperfine field of that order, which would split it.", "The remaining notes are on the crystal's structure and ground state.", "r²SCAN can make the volume of a compound of divalent Eu 5% too small.", "r²SCAN puts europium's filled 4f states too high, so the real gap may be much wider than r²SCAN's.", "r²SCAN can choose the wrong magnetic order, or give one to a crystal that really has none."], "caution": "Some of these results are doubtful; see the notes after them.", "values": {"sites": {"Eu": {"Vzz_1e21_V_per_m2": -3.69, "asymmetry": 0.88, "isotope": "151Eu", "quadrupole_coupling_size_MHz": 80.6, "highest_NQR_line_MHz": 21.7}, "Mg1": {"Vzz_1e21_V_per_m2": 2.57, "asymmetry": 0.63, "isotope": "25Mg", "quadrupole_coupling_size_MHz": 12.4, "highest_NQR_line_MHz": 3.48}, "Mg2": {"Vzz_1e21_V_per_m2": 3.56, "asymmetry": 0.46, "isotope": "25Mg", "quadrupole_coupling_size_MHz": 17.2, "highest_NQR_line_MHz": 4.96}, "Al1": {"Vzz_1e21_V_per_m2": 0.97, "asymmetry": 0.59, "Vzz_axis": "at 89° to its shortest bond (to N)", "isotope": "27Al", "quadrupole_coupling_size_MHz": 3.42, "highest_NQR_line_MHz": 0.97}, "Al2": {"Vzz_1e21_V_per_m2": 1.97, "asymmetry": 0.27, "Vzz_axis": "at 89° to its shortest bond (to N)", "isotope": "27Al", "quadrupole_coupling_size_MHz": 6.97, "highest_NQR_line_MHz": 2.06}, "N1": {"Vzz_1e21_V_per_m2": -1.05, "asymmetry": 0.84, "isotope": "14N", "quadrupole_coupling_size_MHz": 0.52, "highest_NQR_line_MHz": 0.5}, "N2": {"Vzz_1e21_V_per_m2": 1.53, "asymmetry": 0.97, "isotope": "14N", "quadrupole_coupling_size_MHz": 0.758, "highest_NQR_line_MHz": 0.752}, "N3": {"Vzz_1e21_V_per_m2": 2.09, "asymmetry": 0.82, "isotope": "14N", "quadrupole_coupling_size_MHz": 1.03, "highest_NQR_line_MHz": 0.986}, "N4": {"Vzz_1e21_V_per_m2": -1.07, "asymmetry": 0.19, "isotope": "14N", "quadrupole_coupling_size_MHz": 0.531, "highest_NQR_line_MHz": 0.423}}}, "structure": {"cell": {"a": 11.52, "b": 3.295, "c": 8.158, "beta": 134.64}, "sites": [["Eu", "2a", 0, 0, 0], ["Mg", "2a", 0.1837, 0, 0.5539], ["Mg", "2a", 0.6496, 0, 0.8336], ["Al", "2a", 0.384, 0, 0.1923], ["Al", "2a", 0.8211, 0, 0.4621], ["N", "2a", 0.2724, 0, 0.8762], ["N", "2a", 0.4069, 0, 0.6359], ["N", "2a", 0.6046, 0, 0.348], ["N", "2a", 0.8103, 0, 0.2201]], "relaxed_in": "r²SCAN", "starting_structure": "a calculated one, made by putting other elements into a structure from the Materials Project or the Crystallography Open Database and relaxing it with the learned potential PET-OMat"}, "ground_state": {"method": "r²SCAN", "program": "dft", "energy_above_hull_meV_per_atom": 10, "magnetic_order": "ferromagnetic"}, "notes_on_the_results": {"notes": ["By Löwdin's projections, Al1's p orbital along the axis of Vzz holds 0.49 electrons, and the two across it 0.54 each on average; Al2's p orbital along the axis of Vzz holds 0.52 electrons, and the two across it 0.52 each on average. These counts move charge from anions to cations, so they compare only between sites with like neighbours, and to about 0.03 electron. In our tests an imbalance of under 0.2 electron followed the gradient poorly.", "Where the asymmetry is near 1, Vzz's sign and axis say little."]}, "run_times": {"this_property": ["r²SCAN single point with electric field gradients (9 atoms, 900 k-points, spin-polarised): 59 s on 16 vCPUs (Intel Xeon).", "r²SCAN single point (9 atoms, 900 k-points, spin-polarised): 1.9 min on 16 vCPUs (Intel Xeon).", "Together these used 46 vCPU-minutes."]}}